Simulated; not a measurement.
{"formula": "Ca2Zn2As3", "space_group": "C2/m", "property": "refractive index and optical absorption", "method": {"name": "r²SCAN by independent particles, moved to HSE06's gap, without excitons, local fields, phonons or spin–orbit coupling", "program": "dft", "known_error": "In our tests on 54 crystals with direct gaps over 1.2 eV, it missed the refractive index measured below the gap by 3% on average, while Abbe numbers were about a quarter too high, and absorption near the edge was often only half the measured."}, "notes": ["Local fields, which are strong in a molecule or a molecular ion, would lower the index most along its bonds, and can halve the birefringence.", "Coordinates of k are in the reciprocal axes of the conventional cell."], "caution": "Some of these results are doubtful; see the notes after them.", "structure": {"cell": {"a": 15.58, "b": 4.171, "c": 11.551, "beta": 125.96}, "sites": [["Ca", "4i", 0.1076, 0, 0.4535], ["Ca", "4i", 0.234, 0, 0.8345], ["Zn", "4i", 0.0888, 0, 0.1552], ["Zn", "4i", 0.4579, 0, 0.1871], ["As", "4i", 0.1176, 0, 0.9643], ["As", "4i", 0.3443, 0, 0.6934], ["As", "4i", 0.4187, 0, 0.3747]], "relaxed_in": "r²SCAN", "starting_structure": "a calculated one, made by putting other elements into a structure from the Materials Project or the Crystallography Open Database and relaxing it with the learned potential PET-OMat"}, "values": {"refractive_index_at_long_wavelengths": 3.3, "electronic_permittivity": 10.9, "refractive_index_at_589_nm": 3.76, "refractive_index_at_589_nm_by_polarisation": {"along b": 3.56, "at 7° from a": 3.63, "nearly perpendicular to the ab plane": 4.09}, "birefringence_at_long_wavelengths": 0.22, "birefringence_at_589_nm": 0.526, "abbe_number": null, "onset_of_direct_absorption_at_1_per_μm_eV": 1.37, "onset_above_band_gap_eV": 0.57, "onset_of_direct_absorption_at_10_per_μm_eV": 1.86, "direct_absorption_at_589_nm_per_μm": 13, "efficiency_of_an_ideal_solar_cell_0.5_μm_thick_by_direct_absorption_percent": 18.2}, "ground_state": {"method": "r²SCAN", "program": "dft", "energy_above_hull_meV_per_atom": 8, "magnetic_order": "none"}, "notes_on_the_results": {"notes": ["Every transition is moved up by 0.32 eV, which makes the least direct gap 0.86 eV, as in HSE06. The band gap in HSE06 is 0.81 eV, and without phonons nothing is absorbed between the two.", "The transition across r²SCAN's least direct gap, at a point near k = (0.37, 0, 0.13), is weak: its Kane energy 2|p|²/m is 0.18 eV, as a mean over polarisations. The first transition at that point whose mean Kane energy is 1 eV or more lies 1.05 eV higher.", "Direct absorption that is under 1 per μm, but can still matter in a thick piece, begins at the least direct gap of 0.86 eV.", "Some polarisation reaches 1 per μm at 0.90 eV, but from 0.96 to 1.27 eV none does, and only at 1.46 eV do they all. The first polarisation lies along b and the last at 56° from a, 90° apart. In between, the strongest absorption falls back to 0.57 per μm, at 1.15 eV.", "Up to 8 eV, the mean ε₂, smoothed, has a peak of 18 at 4.1 eV.", "Light of 589 nm lies above the direct gap, so the index there is the real part of a complex one, which we haven't tested and which can change fast with the wavelength. The mean index rises by 0.0720 from 656 to 486 nm, for an Abbe number of 38.3, which doesn't count, since the crystal absorbs at or near those wavelengths.", "Sunlight (AM1.5G) offers 54.1 mA/cm² above the band gap of 0.81 eV, of which a film 500 nm thick on a mirror, with no reflection at its front, absorbs 38.5. With only the radiative loss of a perfect absorber with that gap, a film's efficiency would be 18.2%.", "A weaker band lies below the main absorption, and the onset at 1 per μm may be either's.", "The onsets share the error of HSE06's gap. In our tests on 27 semiconductors to which it gave under 1 eV, HSE06 missed the measured gap by 0.2 eV on average.", "The remaining notes are on the crystal's structure and ground state.", "In r²SCAN, a gap as narrow as this crystal's is often half the real one, or less."]}, "run_times": {"this_property": ["HSE06 single point with band energies (14 atoms, 60 k-points, bands at 6 k-points): 56 s on 16 vCPUs (AMD EPYC).", "r²SCAN single point with independent-particle optics, 2 runs (14 atoms, 120 k-points): 54 s (1 k-point for the optics, 41 empty bands) and 30 min (78 empty bands) on 4 vCPUs (AMD EPYC).", "Together these used 2.3 vCPU-hours."]}}